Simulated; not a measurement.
{"formula": "La5Sn2O12", "space_group": "C2/m", "property": "surface energy and work function", "of": {"face": "(1 0 0)", "terminations": ["2 O, with 2 O at 0.09 Å and 2 La at 0.50 Å beneath it as cut", "LaSn2O4, with 2 O at 1.95 Å beneath it as cut"]}, "method": {"name": "r²SCAN on a slab", "program": "dft", "known_error": "In our r²SCAN tests on four faces of Fe and Ni, work functions were 0.25 to 1.0 eV too low, and Fe's mean surface energy matched measurement; other magnets' are untested."}, "notes": ["The slab was started in the crystal's magnetic order, and no other was tried at the face.", "The surface stress is rough: in our test on one face of a metal, it went from 0.8 to 1.9 N/m with the mesh and the thickness.", "The cut breaks 8.3 La–O (2.49 to 2.53 Å) and 4.2 Sn–O (2.05 Å) bonds per nm², for the two new faces together.", "The slab's two sides differ, so its energy and stress are their means, and any pair of numbers is in the order of the terminations.", "The slab is bare and stoichiometric. A learned potential (PET-OMat) chose its cut and starting positions, from which r²SCAN relaxed it, with its middle held. A reconstruction may have been missed, and no other thickness was tried.", "The values leave out spin–orbit coupling.", "The remaining notes are on the crystal's structure and ground state.", "r²SCAN can give a metal moments that are too large, or that the real one lacks, and can choose the wrong order."], "caution": "The crystal's structure or ground state is in some doubt; see the notes after the results.", "structure": {"cell": {"a": 13.099, "b": 6.216, "c": 7.751, "beta": 107.09}, "sites": [["La", "2a", 0, 0, 0], ["La", "4i", 0.3027, 0, 0.6605], ["La", "4i", 0.3055, 0, 0.1428], ["Sn", "4h", 0, 0.2431, 0.5], ["O", "4i", -0.0001, 0, 0.682], ["O", "4i", 0.4986, 0, 0.6788], ["O", "8j", 0.1556, 0.2482, 0.0757], ["O", "8j", 0.1632, 0.2655, 0.5834]], "relaxed_in": "r²SCAN", "starting_structure": "a calculated one from the Alexandria database", "slab": {"atoms": 38, "thickness_A": 12.5, "surface_cell": {"a": 6.22, "b": 7.75, "gamma": 90.0}}}, "values": {"mean_surface_energy_J_per_m2": 0.99, "work_function_eV": [6.23, 2.93], "mean_tensile_surface_stress_averaged_over_directions_N_per_m": 1.1, "outer_atoms_move_out_from_slab_middle_A": [{"O": -0.18}, {"O": {"least": 0.23, "greatest": 0.34}, "Sn": 0.01, "La": -0.22}]}, "ground_state": {"method": "r²SCAN", "program": "dft", "energy_above_hull_meV_per_atom": 64, "magnetic_order": "ferromagnetic", "kind_of_order_is_decided_in_this_method": false}, "notes_on_the_results": {"notes": ["The slab has a gap of 0.17 eV, at whose middle the Fermi level is taken.", "Another cut of this face gives 0.95 J/m², as the mean of its two sides.", "The remaining notes are on the crystal's structure and ground state.", "The crystal's carriers and moments are those of holes in its anions' p bands. A functional without exact exchange spreads such holes too far, and so can a hybrid on the same symmetric structure. A real crystal would probably trap them, on single anions or in bonds between two, and not be a magnetic metal."]}, "run_times": {"this_property": ["The learned potential PET-OMat, first guess at the structure, which DFT may not use (19 atoms): 8 s on 4 vCPUs (AMD EPYC).", "The learned potential PET-OMat, screening and relaxations of candidate slabs, 3 runs (at most 96 atoms): from 86 s (1 face) to 5.3 min (14 faces) on 16 vCPUs, summing to 8.8 min.", "r²SCAN relaxation in a fixed cell, 7 runs (spin-polarised, cell with vacuum): from 96 s (38 atoms, 30 k-points, 6 steps) to 9.0 min (76 atoms, 15 k-points, 12 steps) on 16 vCPUs (AMD EPYC), summing to 30 min.", "r²SCAN single point, 12 runs: from 56 s (19 atoms, 9×9×9 k-mesh, spin-polarised) to 8.2 min (76 atoms, 40 k-points, spin-polarised, cell with vacuum) on 16 vCPUs (AMD EPYC), summing to 37 min.", "r²SCAN single point with band energies, 4 runs (cell with vacuum): from 2.6 min (76 atoms, 45 k-points, bands at 14 k-points) to 12 min (76 atoms, 40 k-points, bands at 17 k-points, spin-polarised) on 16 vCPUs (AMD EPYC), summing to 25 min.", "Together these used 27 vCPU-hours.", "These runs were for 6 cuts of its faces together."]}}